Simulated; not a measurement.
{"formula": "Co4AuAl5", "space_group": "P4/mmm", "property": "magnetic ground state among collinear orders", "method": {"name": "r²SCAN", "program": "dft", "known_error": "On metals of V to Ni other than oxides and halides in our tests, it told rightly whether a magnet has a net moment or is an antiferromagnet in 82 of 96, made strong magnets' net moments 14% too large on average, and gave moments to 13 of 22 that have no magnetic order. Its competing phases and elements may have used any of our builds. Put on one zero, their energies agreed within 0.13 meV per atom in nine of ten, but about one magnetic run in fifty ended in another state."}, "notes": ["The moments are spins alone, and a site's is that within a sphere whose radius is about 0.4 of its atom's shortest bond.", "A label such as Co1 counts that element's sites, in the structure's order.", "The values with spin–orbit coupling rest on a further run, with no atom moved and the spins started along c. All the others leave it out.", "r²SCAN puts the magnetic metals Cr, Fe and Co too low in energy beside many of their compounds, so one that has been made can seem unstable, most of all where that element is among its competing phases.", "Plain r²SCAN's moments in the antiferromagnetic metals that we tested were about right where the measured ones are large, but 1 to 2 μB too high where those are about 2 μB or less. Plain r²SCAN also gives moments, small or large, to many metals that have no magnetic order."], "caution": "Some of these results are doubtful; see the notes after them.", "structure": {"cell": {"a": 2.851, "c": 15.186}, "sites": [["Co", "2g", 0, 0, 0.2186], ["Co", "2g", 0, 0, 0.407], ["Au", "1a", 0, 0, 0], ["Al", "1d", 0.5, 0.5, 0.5], ["Al", "2h", 0.5, 0.5, 0.1281], ["Al", "2h", 0.5, 0.5, 0.3142]], "relaxed_in": "r²SCAN", "starting_structure": "a calculated one from the Alexandria database"}, "values": {"magnetic_order": "antiferromagnetic", "kind_of_order_is_decided_in_this_method": true, "net_moment_μB_per_formula_unit": 0.0, "site_moments_μB": {"Co1": [0.75, -0.75], "Co2": [0.58, -0.58]}, "with_spin_orbit": {"sizes_of_spin_moments_μB": {"Co": {"from": 0.57, "to": 0.75}}}, "without_it_on_the_same_k_points": {"sizes_of_spin_moments_μB": {"Co": {"from": 0.57, "to": 0.74}}}, "list_of_orders": [{"order": "spins opposed in all of the Co2–Co2 pairs at 2.81 Å, none of the Co1–Co1 pairs at 2.84 Å, none of the Co2–Co2 pairs at 2.84 Å and all of the Co1–Co1 pairs at 6.69 Å", "energy_meV_per_magnetic_atom": -6.5}, {"order": "the ground state's order (spins opposed in none of the Co2–Co2 pairs at 2.81 Å, half of the Co1–Co1 pairs at 2.84 Å, half of the Co2–Co2 pairs at 2.84 Å and all of the Co1–Co1 pairs at 6.69 Å)", "energy_meV_per_magnetic_atom": -6.1}, {"order": "spins opposed in none of the Co1–Co1 pairs at 2.84 Å and all at 6.69 Å (0.7 μB on only half of the Co)", "energy_meV_per_magnetic_atom": -5.7}, {"order": "parallel spins (0.6 μB on only half of the Co)", "energy_meV_per_magnetic_atom": 0}]}, "ground_state": {"method": "r²SCAN", "program": "dft", "energy_above_hull_meV_per_atom": 36}, "notes_on_the_results": {"notes": ["By their coarse meshes of k-points, the list's energies can be several meV off.", "Spins are parallel out to 2.83 Å, and opposed in half of the Co1–Co1 pairs at 2.85 Å and in half of the Co2–Co2 pairs at 2.85 Å.", "This is the lowest state found from 14 collinear starts. The list's distances and energies, per Co, are from rougher runs with fewer k-points, on the structure relaxed from parallel spins. With the two compared states relaxed and with the full k-points, this state lies 10.7 meV per Co below parallel spins. The order that is lowest in the list has no final run to set against this one, so the pattern of the opposed spins is in doubt. The list leaves out further states, from −2.4 up.", "In its magnetic order, a distortion strains the crystal by up to 1.0%, which is averaged out in the structure that is given."]}}